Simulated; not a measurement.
{"formula": "MnFe3", "space_group": "P6_3/mmc", "property": "surface energy and work function", "of": {"face": "(1 0 -1 1)", "terminations": ["2 Fe, with 2 Fe at 0.56 Å beneath it as cut", "MnFe, with MnFe at 0.46 Å beneath it as cut"]}, "method": {"name": "r²SCAN on a slab", "program": "dft", "known_error": "In our r²SCAN tests on four faces of Fe and Ni, work functions were 0.25 to 1.0 eV too low, and Fe's mean surface energy matched measurement; other magnets' are untested."}, "notes": ["The slab was started in the crystal's magnetic order, and no other was tried at the face.", "The surface stress is rough: in our test on one face of a metal, it went from 0.8 to 1.9 N/m with the mesh and the thickness.", "The moments are sizes, for each element's outermost atoms, however deep those lie. Each is within a sphere whose radius is about 0.4 of its atom's shortest bond, so a change in that bond at the face changes the value by that alone.", "The cut breaks 31.6 Fe–Fe (2.46 to 2.71 Å) and 31.6 Mn–Fe (2.59 to 2.61 Å) bonds per nm², for the two new faces together.", "The slab's two sides differ, so its energy and stress are their means, and any pair of numbers is in the order of the terminations.", "The slab is bare and stoichiometric. A learned potential (PET-OMat) chose its cut and starting positions, from which r²SCAN relaxed it, with its middle held. A reconstruction may have been missed, and no other thickness was tried.", "The remaining notes are on the crystal's structure and ground state.", "r²SCAN puts the magnetic metals Cr, Fe and Co too low in energy beside many of their compounds, so one that has been made can seem unstable, most of all where that element is among its competing phases.", "r²SCAN can give a metal moments that are too large, or that the real one lacks, and can choose the wrong order."], "caution": "The crystal's structure or ground state is in some doubt; see the notes after the results.", "structure": {"cell": {"a": 5.168, "c": 4.175}, "sites": [["Mn", "2c", "1/3", "2/3", 0.25], ["Fe", "6h", 0.8414, 0.6828, 0.25]], "relaxed_in": "r²SCAN", "starting_structure": "a calculated one from the Open Quantum Materials Database", "slab": {"atoms": 32, "thickness_A": 12.2, "surface_cell": {"a": 5.17, "b": 6.64, "gamma": 67.1}}}, "values": {"mean_surface_energy_J_per_m2": 2.19, "work_function_eV": [4.17, 3.88], "mean_tensile_surface_stress_averaged_over_directions_N_per_m": 0.4, "outer_atoms_move_out_from_slab_middle_A": [{"Fe": -0.14}, {"Fe": -0.33, "Mn": -0.02}], "moment_within_spheres_of_topmost_atoms_μB": [{"Fe": 2.93, "Mn": 3.79}, {"Fe": 2.64, "Mn": 4.19}], "their_moment_within_spheres_in_the_crystal_μB": [{"Fe": 2.4, "Mn": 3.83}, {"Fe": 2.4, "Mn": 3.83}]}, "ground_state": {"method": "r²SCAN", "program": "dft", "energy_above_hull_meV_per_atom": 164, "magnetic_order": "ferrimagnetic"}, "notes_on_the_results": {"notes": ["Another cut of this face gives 2.23 J/m², as the mean of its two sides.", "The remaining notes are on the crystal's structure and ground state.", "Another structure of this formula, one from the Materials Project in space group P4/mmm, lies 85 meV per atom below the crystal."]}, "run_times": {"this_property": ["The learned potential PET-OMat, first guess at the structure, which DFT may not use (8 atoms): 12 s on 4 vCPUs (AMD EPYC).", "The learned potential PET-OMat, screening and relaxations of candidate slabs, 3 runs (at most 96 atoms): from 35 s (1 face) to 85 s (12 faces) on 16 vCPUs (AMD EPYC), summing to 2.8 min.", "r²SCAN relaxation in a fixed cell, 4 runs (spin-polarised, cell with vacuum): from 49 s (24 atoms, 63 k-points, 8 steps) to 11 min (64 atoms, 21 k-points, 11 steps) on 16 vCPUs (AMD EPYC), summing to 17 min.", "r²SCAN single point, 8 runs (spin-polarised): from 12 s (8 atoms, 1,936 k-points) to 5.4 min (64 atoms, 55 k-points, cell with vacuum) on 16 vCPUs (AMD EPYC), summing to 12 min.", "Together these used 8.6 vCPU-hours.", "These runs were for 4 cuts of its faces together."]}}